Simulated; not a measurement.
{"series": "Ions by the loss of Me from MMe2(OMe), in the gas", "what_changes": "the central atom, M", "about": "These values are gathered from the members' own records, and the series may have further members that aren't given here. A pair of members is compared in the methods that have both. The methods disagree on it if two put it in opposite orders, each by more than any stated margin, and it's otherwise too close to tell if one is within that margin. Signs are counted likewise. A percentage is null where the mean size is within the margin. Agreement between methods doesn't show that they're right.", "quantities": [{"quantity": "the threshold at 0 K of dissociative attachment, with the electron on what is lost, in eV", "methods_and_checks": ["A threshold is the least energy that an electron has to bring for the parts at rest, with no barrier or resonance calculated, and a negative one means that the step gives out energy. Single points in PySCF, in a triple-zeta basis with diffuse functions (quadruple zeta for CCSD(T)), on ωB97X-D3(BJ) structures, with a shared spin–orbit shift and, unless the value is vertical, zero-point energy. A member may never have been made. Each ion has the lowest form that any start reached. Other isomers weren't searched for, and may lie lower. Thresholds of attachment aren't checked against measurements."], "members": [{"member": "e⁻ + BMe2(OMe) → BMe(OMe) + CH3⁻", "ωB97M-V": 4.39, "PBE0-D3(BJ)": 4.31, "r²SCAN-D4": 4.16, "B2GP-PLYP-D3(BJ)": 4.31, "CCSD(T)": 4.29}, {"member": "e⁻ + AlMe2(OMe) → AlMe(OMe) + CH3⁻", "ωB97M-V": 3.57, "PBE0-D3(BJ)": 3.44, "r²SCAN-D4": 3.37, "B2GP-PLYP-D3(BJ)": 3.48, "CCSD(T)": 3.47}, {"member": "e⁻ + GaMe2(OMe) → GaMe(OMe) + CH3⁻", "ωB97M-V": 3.14, "PBE0-D3(BJ)": 3.15, "r²SCAN-D4": 3.05, "B2GP-PLYP-D3(BJ)": 3.17, "CCSD(T)": 3.18}, {"member": "e⁻ + InMe2(OMe) → InMe(OMe) + CH3⁻", "ωB97M-V": 2.62, "PBE0-D3(BJ)": 2.6, "r²SCAN-D4": 2.46, "B2GP-PLYP-D3(BJ)": 2.59, "CCSD(T)": 2.6}, {"member": "e⁻ + SiMe2(OMe) → SiMe(OMe) + CH3⁻", "ωB97M-V": 2.02, "PBE0-D3(BJ)": 2.4, "r²SCAN-D4": 2.42, "B2GP-PLYP-D3(BJ)": 2.22, "CCSD(T)": 2.1}, {"member": "e⁻ + GeMe2(OMe) → GeMe(OMe) + CH3⁻", "ωB97M-V": 1.43, "PBE0-D3(BJ)": 1.67, "r²SCAN-D4": 1.64, "B2GP-PLYP-D3(BJ)": 1.55, "CCSD(T)": 1.47}, {"member": "e⁻ + SnMe2(OMe) → SnMe(OMe) + CH3⁻", "ωB97M-V": 1.2, "PBE0-D3(BJ)": 1.35, "r²SCAN-D4": 1.32, "B2GP-PLYP-D3(BJ)": 1.18, "CCSD(T)": 1.15}], "agreement": {"margin": 0.05, "all methods": {"on_each_member's_sign": {"agree": 7, "disagree": 0}, "on_each_pair's_order": {"agree": 20, "disagree": 0, "too_close_to_tell": 1}}, "PBE0-D3(BJ) against ωB97M-V": {"on_each_member's_sign": {"agree": 7, "disagree": 0}, "on_each_pair's_order": {"agree": 21, "disagree": 0}, "mean_difference": 0.0786, "mean_absolute_difference_as_percent_of_the_mean_size": 5.5, "mean_absolute_difference_in_changes_between_members_as_percent_of_their_mean_size": 15.6}, "r²SCAN-D4 against ωB97M-V": {"on_each_member's_sign": {"agree": 7, "disagree": 0}, "on_each_pair's_order": {"agree": 20, "disagree": 0, "too_close_to_tell": 1}, "mean_difference": 0.00714, "mean_absolute_difference_as_percent_of_the_mean_size": 7.7, "mean_absolute_difference_in_changes_between_members_as_percent_of_their_mean_size": 20.0}, "B2GP-PLYP-D3(BJ) against ωB97M-V": {"on_each_member's_sign": {"agree": 7, "disagree": 0}, "on_each_pair's_order": {"agree": 21, "disagree": 0}, "mean_difference": 0.0186, "mean_absolute_difference_as_percent_of_the_mean_size": 3.1, "mean_absolute_difference_in_changes_between_members_as_percent_of_their_mean_size": 8.9}, "CCSD(T) against ωB97M-V": {"on_each_member's_sign": {"agree": 7, "disagree": 0}, "on_each_pair's_order": {"agree": 21, "disagree": 0}, "mean_difference": -0.0157, "mean_absolute_difference_as_percent_of_the_mean_size": 2.3, "mean_absolute_difference_in_changes_between_members_as_percent_of_their_mean_size": 6.1}}}, {"quantity": "the threshold at 0 K of dissociative ionisation, in eV", "methods_and_checks": ["A threshold is the least energy that an electron has to bring for the parts at rest, with no barrier or resonance calculated, and a negative one means that the step gives out energy. Single points in PySCF, in a triple-zeta basis with diffuse functions (quadruple zeta for CCSD(T)), on ωB97X-D3(BJ) structures, with a shared spin–orbit shift and, unless the value is vertical, zero-point energy. A member may never have been made. Each ion has the lowest form that any start reached. Other isomers weren't searched for, and may lie lower. The check that follows covers only the members that are marked as within it. On 16 measured thresholds of dissociative ionisation (of halomethanes, three hydrides and three carbonyls), ωB97M-V is off by a mean of 0.25 eV (2.1%), which passes the limit of 3% that was set beforehand, as do its trends."], "members": [{"member": "e⁻ + BMe2(OMe) → BMe(OMe)⁺ + CH3 + 2 e⁻", "ωB97M-V": 10.01, "PBE0-D3(BJ)": 10.04, "r²SCAN-D4": 9.89, "B2GP-PLYP-D3(BJ)": 9.9, "CCSD(T)": 10.08}, {"member": "e⁻ + AlMe2(OMe) → AlMe(OMe)⁺ + CH3 + 2 e⁻", "ωB97M-V": 9.87, "PBE0-D3(BJ)": 9.85, "r²SCAN-D4": 9.77, "B2GP-PLYP-D3(BJ)": 9.76, "CCSD(T)": 9.91}, {"member": "e⁻ + GaMe2(OMe) → GaMe(OMe)⁺ + CH3 + 2 e⁻", "ωB97M-V": 9.75, "PBE0-D3(BJ)": 9.67, "r²SCAN-D4": 9.61, "B2GP-PLYP-D3(BJ)": 9.63, "CCSD(T)": 9.81}, {"member": "e⁻ + InMe2(OMe) → InMe(OMe)⁺ + CH3 + 2 e⁻", "ωB97M-V": 9.24, "PBE0-D3(BJ)": 9.11, "r²SCAN-D4": 9.0, "B2GP-PLYP-D3(BJ)": 9.09, "CCSD(T)": 9.24}, {"member": "e⁻ + SiMe2(OMe) → SiMe(OMe)⁺ + CH3 + 2 e⁻", "ωB97M-V": 10.0, "PBE0-D3(BJ)": 10.1, "r²SCAN-D4": 9.95, "B2GP-PLYP-D3(BJ)": 9.98, "CCSD(T)": 10.14}, {"member": "e⁻ + GeMe2(OMe) → GeMe(OMe)⁺ + CH3 + 2 e⁻", "ωB97M-V": 9.73, "PBE0-D3(BJ)": 9.72, "r²SCAN-D4": 9.58, "B2GP-PLYP-D3(BJ)": 9.67, "CCSD(T)": 9.83}, {"member": "e⁻ + SnMe2(OMe) → SnMe(OMe)⁺ + CH3 + 2 e⁻", "ωB97M-V": 9.34, "PBE0-D3(BJ)": 9.23, "r²SCAN-D4": 9.07, "B2GP-PLYP-D3(BJ)": 9.17, "CCSD(T)": 9.35}], "agreement": {"margin": 0.05, "all methods": {"on_each_member's_sign": {"agree": 7, "disagree": 0}, "on_each_pair's_order": {"agree": 19, "disagree": 0, "too_close_to_tell": 2}}, "PBE0-D3(BJ) against ωB97M-V": {"on_each_member's_sign": {"agree": 7, "disagree": 0}, "on_each_pair's_order": {"agree": 19, "disagree": 0, "too_close_to_tell": 2}, "mean_difference": -0.0314, "mean_absolute_difference_as_percent_of_the_mean_size": 0.7, "mean_absolute_difference_in_changes_between_members_as_percent_of_their_mean_size": 27.6}, "r²SCAN-D4 against ωB97M-V": {"on_each_member's_sign": {"agree": 7, "disagree": 0}, "on_each_pair's_order": {"agree": 19, "disagree": 0, "too_close_to_tell": 2}, "mean_difference": -0.153, "mean_absolute_difference_as_percent_of_the_mean_size": 1.6, "mean_absolute_difference_in_changes_between_members_as_percent_of_their_mean_size": 25.7}, "B2GP-PLYP-D3(BJ) against ωB97M-V": {"on_each_member's_sign": {"agree": 7, "disagree": 0}, "on_each_pair's_order": {"agree": 19, "disagree": 0, "too_close_to_tell": 2}, "mean_difference": -0.106, "mean_absolute_difference_as_percent_of_the_mean_size": 1.1, "mean_absolute_difference_in_changes_between_members_as_percent_of_their_mean_size": 17.0}, "CCSD(T) against ωB97M-V": {"on_each_member's_sign": {"agree": 7, "disagree": 0}, "on_each_pair's_order": {"agree": 19, "disagree": 0, "too_close_to_tell": 2}, "mean_difference": 0.06, "mean_absolute_difference_as_percent_of_the_mean_size": 0.6, "mean_absolute_difference_in_changes_between_members_as_percent_of_their_mean_size": 16.7}}}, {"quantity": "the threshold at 0 K of dissociative attachment, with the electron on what remains, in eV", "methods_and_checks": ["A threshold is the least energy that an electron has to bring for the parts at rest, with no barrier or resonance calculated, and a negative one means that the step gives out energy. Single points in PySCF, in a triple-zeta basis with diffuse functions (quadruple zeta for CCSD(T)), on ωB97X-D3(BJ) structures, with a shared spin–orbit shift and, unless the value is vertical, zero-point energy. A member may never have been made. Each ion has the lowest form that any start reached. Other isomers weren't searched for, and may lie lower. Thresholds of attachment aren't checked against measurements."], "members": [{"member": "e⁻ + BMe2(OMe) → BMe(OMe)⁻ + CH3"}, {"member": "e⁻ + AlMe2(OMe) → AlMe(OMe)⁻ + CH3", "ωB97M-V": 2.47, "PBE0-D3(BJ)": 2.37, "r²SCAN-D4": 2.3, "B2GP-PLYP-D3(BJ)": 2.43, "CCSD(T)": 2.36}, {"member": "e⁻ + GaMe2(OMe) → GaMe(OMe)⁻ + CH3", "ωB97M-V": 1.73, "PBE0-D3(BJ)": 1.73, "r²SCAN-D4": 1.57, "B2GP-PLYP-D3(BJ)": 1.74, "CCSD(T)": 1.74}, {"member": "e⁻ + InMe2(OMe) → InMe(OMe)⁻ + CH3", "ωB97M-V": 0.94, "PBE0-D3(BJ)": 0.89, "r²SCAN-D4": 0.71, "B2GP-PLYP-D3(BJ)": 0.84, "CCSD(T)": 0.86}, {"member": "e⁻ + SiMe2(OMe) → SiMe(OMe)⁻ + CH3", "ωB97M-V": 2.08, "PBE0-D3(BJ)": 2.11, "r²SCAN-D4": 1.99, "B2GP-PLYP-D3(BJ)": 2.12, "CCSD(T)": 2.05}, {"member": "e⁻ + GeMe2(OMe) → GeMe(OMe)⁻ + CH3", "ωB97M-V": 1.16, "PBE0-D3(BJ)": 1.16, "r²SCAN-D4": 1.0, "B2GP-PLYP-D3(BJ)": 1.17, "CCSD(T)": 1.15}, {"member": "e⁻ + SnMe2(OMe) → SnMe(OMe)⁻ + CH3", "ωB97M-V": 0.59, "PBE0-D3(BJ)": 0.56, "r²SCAN-D4": 0.41, "B2GP-PLYP-D3(BJ)": 0.52, "CCSD(T)": 0.53}]}]}